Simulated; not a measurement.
{"formula": "Na2Ba6Mn2Ta2O17", "space_group": "P-3m1", "property": "magnetic ground state among collinear orders", "method": {"name": "r²SCAN+U (U = 1.7 eV on Mn)", "program": "dft", "known_error": "On oxides and halides with a U in our tests, it told rightly whether a magnet has a net moment or is an antiferromagnet in 158 of 184, missed measured ordered moments by 0.3 μB on average, and gave an order to 10 of 11 that really have none. Its competing phases and elements may have used any of our builds. Put on one zero, their energies agreed within 0.13 meV per atom in nine of ten, but about one magnetic run in fifty ended in another state."}, "notes": ["The moments are spins alone, and a site's is that within a sphere whose radius is about 0.4 of its atom's shortest bond.", "A label such as O3 counts that element's sites, in the structure's order.", "The values with spin–orbit coupling rest on a further run, with no atom moved and the spins started along c. All the others leave it out.", "In our tests on oxides, the gap in r²SCAN with a U missed measured ones by 0.5 eV on average, and was about as often too wide as too narrow."], "caution": "Some of these results are doubtful; see the notes after them.", "structure": {"cell": {"a": 5.85, "c": 14.77}, "sites": [["Na", "2c", 0, 0, 0.2478], ["Ba", "1a", 0, 0, 0], ["Ba", "1b", 0, 0, 0.5], ["Ba", "2d", "1/3", "2/3", 0.1568], ["Ba", "2d", "1/3", "2/3", 0.6862], ["Mn", "2d", "1/3", "2/3", 0.396], ["Ta", "2d", "1/3", "2/3", 0.9147], ["O", "2d", "1/3", "2/3", 0.5087], ["O", "3e", 0.5, 0, 0], ["O", "6i", 0.1778, 0.8222, 0.3531], ["O", "6i", 0.1772, 0.8228, 0.8427]], "relaxed_in": "r²SCAN+U (U = 1.7 eV on Mn)", "starting_structure": "a calculated one from the Open Quantum Materials Database"}, "values": {"magnetic_order": "ferromagnetic", "kind_of_order_is_decided_in_this_method": false, "net_moment_μB_per_formula_unit": 4.0, "magnetisation_T": 0.11, "site_moments_μB": {"Mn": 1.53, "O3": 0.03}, "with_spin_orbit": {"sizes_of_spin_moments_μB": {"Mn": 1.53}, "net_spin_moment_μB_per_formula_unit": 4.0}, "without_it_on_the_same_k_points": {"sizes_of_spin_moments_μB": {"Mn": 1.53}, "net_spin_moment_μB_per_formula_unit": 4.0}, "list_of_orders": [{"order": "spins opposed in 2/3 of the Mn–Mn pairs at 4.56 Å and 1/3 at 12.18 Å", "energy_meV_per_magnetic_atom": -0.5}, {"order": "spins opposed in 2/3 of the Mn–Mn pairs at 4.56 Å and 2/3 at 12.18 Å", "energy_meV_per_magnetic_atom": -0.5}, {"order": "spins opposed in 1/3 of the Mn–Mn pairs at 4.56 Å and 2/3 at 12.18 Å", "energy_meV_per_magnetic_atom": -0.4}, {"order": "spins opposed in 1/3 of the Mn–Mn pairs at 4.56 Å and 1/3 at 12.18 Å", "energy_meV_per_magnetic_atom": -0.4}, {"order": "spins opposed in all of the Mn–Mn pairs at 4.56 Å and all at 12.18 Å", "energy_meV_per_magnetic_atom": -0.1}, {"order": "parallel spins", "energy_meV_per_magnetic_atom": 0}]}, "ground_state": {"method": "r²SCAN+U", "program": "dft", "energy_above_hull_meV_per_atom": 0}, "notes_on_the_results": {"notes": ["By their coarse meshes of k-points, the list's energies can be several meV off.", "The lowest orders that were compared lie within 1 meV per magnetic atom of each other, so in this method the crystal would order only below about 10 K, if at all, unless other pairs of spins couple more strongly.", "The magnetic order is undecided, since the lowest states are too close to rank with confidence. One of them has opposed spins and no net moment, and the values are for another.", "No state is clearly lower than this one, of those found from nine collinear starts. The list's distances and energies, per Mn, are from rougher runs with fewer k-points, on the structure relaxed from parallel spins. With the full k-points, and relaxed only where that promised a gain, the best other state lies 0.5 meV per Mn lower. That is so slight that parallel spins are shown by convention. The gap depends on the order: in r²SCAN+U and on the same k-points, another state, with opposed spins and no net moment, has a gap that is 0.11 eV wider. The list leaves out further states, from −0.1 up.", "The electrons with a U may settle in several states, and this is the lowest that a search found in this cell."]}}